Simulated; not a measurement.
{"material": "amorphous SiO₂/largely crystalline HfO₂ with an oxide layer of 50% Ce and 50% Sr", "family": "dipole layers between amorphous silica and largely crystalline hafnia", "design": {"dopant": "Sr", "codopant": "Ce", "share": 50}, "added_cations_1e14_per_cm2": {"Ce": 3.63, "Sr": 3.63}, "method": "Learned potentials made this structure. NEP89 quenched the two films, and PET-MAD relaxed them, and then, with every mass set to 25 u, melted the middle of the stack at 5000 K, held it at 3200 K for 4.5 ps, cooled it to 1400 K in 9 ps and then to 100 K, and relaxed it. r²SCAN at 500 eV (PAW, Γ point, dipole correction) then relaxed it for up to 12 steps, towards 0.12 eV/Å. Atoms tagged 0 stayed where the potentials put them, and those tagged 2 moved as one body. The undoped stacks' and crystalline oxides' values were calculated beforehand in the DFT code, with the same PAW files. A threshold shift is the vacuum step of a blank, which is the same stack with a layer of HfO₂, less this stack's.", "check_against_measurements": "This method missed its check: for six elements, differences between mean shifts were 0.32 V off, where 0.25 was allowed and predicting no change gives 0.44. That supports a large change's direction, and not its size. The other quantities are unchecked. No measured shift was compared for Ce. Measured with Sr alone, in other stacks: the most negative of five caps of unknown dose (Kirsch et al., Applied Physics Letters, 2008), whose shifts were 0.25 to 0.6 V in size (Sivasubramani et al., VLSI Symposium 2007).", "limits": "There is no silicon channel, gate metal or fixed charge, and the layer was put at the interface by hand. The potentials have no explicit long-range electrostatics. PET-MAD's energies favour large dipoles more than r²SCAN's do, so it probably exaggerates differences between layers. The slab's free faces can set its gap. The melt's height is fixed by an assumed volume for each oxide, which the added thickness mostly repeats.", "note": "This is one small glass. Its step scatters from glass to glass by 0.6 to 1.2 V, depending on the layer, so only the mean of many is a prediction. A state's shares are as the DFT code divides it among the atoms, and another division would give other shares.", "zero_of_the_shifts": "The blank only adds HfO₂ to HfO₂, which should shift nothing, yet its vacuum step lies 0.26 ± 0.05 V from that of the stack with no layer, for an unknown cause. So the zero of these shifts is unsure by about that much, and those from the blank were mostly more negative than the measured ones.", "threshold_shift_of_all_cells_V": {"mean": -0.709, "standard_error": 0.071, "cells": 123, "mean_from_the_stack_with_no_layer": -0.44}, "r2SCAN": {"vacuum_step_hafnia_less_silica_eV": -0.409, "slab_gap_eV": 0.714, "highest_filled_state_shares": {"O": 0.95, "Si": 0.0, "Hf": 0.04, "Sr": 0.0, "Ce": 0.0}, "lowest_empty_state_shares": {"O": 0.04, "Si": 0.0, "Hf": 0.0, "Sr": 0.0, "Ce": 0.96}, "threshold_shift_V": -1.216, "largest_force_left_eV_per_angstrom": 0.509, "dopants": {"Ce": {"effective_coordination_number": 4.62, "oxygen_bond_angstrom": 2.236, "share_of_its_oxygens_on_Si": 0.45, "share_of_its_oxygens_on_Hf": 0.5}, "Sr": {"effective_coordination_number": 5.08, "oxygen_bond_angstrom": 2.512, "share_of_its_oxygens_on_Si": 0.42, "share_of_its_oxygens_on_Hf": 0.53}}, "Si_O_Si_bridges": 42, "oxygens_on_one_Si": 12, "O_O_bonds": 0}, "structure_from_the_learned_potentials": {"cell_angstrom": [10.5, 10.5, 30.0], "elements": "O Si O O O O O O O O O O O Si Si Si O O Si Si O O O O Si Si O Si Si O Si O Si O O O O Si O Si Si O O O Si O O O O O Si O O O O O O O Si O Si O Si O O Si Si Si Si O O O O Hf O O O Hf O O O Hf O O Hf O O Hf Hf O O Hf O O O O Hf O O O O Hf Hf O Hf O Hf Hf O Hf O O O Hf O O Hf O O Hf O O O Hf Hf O Hf O O O O Hf Hf O O Hf O O O O O Hf O O O O Sr O O Ce O O O Sr O Ce O O Ce Sr Ce O O Sr", "tags": "10011000111011110011001000001110011011000111110101101001111000011100110012112122211122112221111112212122222121121222112122112111221221122111222111111111111111111111", "positions_angstrom": [[9.802, 8.649, 14.073], [8.002, 7.991, 6.33], [7.133, 3.147, 7.701], [7.819, 6.684, 9.822], [9.925, 5.483, 15.233], [8.863, 3.274, 5.793], [6.727, 7.056, 5.943], [1.797, 2.548, 8.78], [1.208, 7.492, 12.686], [9.077, 5.182, 12.791], [3.748, 8.03, 10.187], [3.029, 1.208, 6.866], [0.388, 9.979, 12.139], [8.573, 9.337, 14.901], [4.36, 6.497, 14.875], [10.27, 4.751, 13.842], [7.755, 9.486, 5.668], [6.931, 1.698, 5.444], [5.738, 9.329, 14.243], [4.469, 0.508, 12.38], [6.109, 5.636, 8.076], [7.339, 0.576, 7.804], [10.3, 2.859, 10.802], [2.779, 5.827, 8.682], [5.842, 5.8, 6.489], [6.678, 1.872, 8.571], [9.803, 2.257, 8.249], [6.895, 0.259, 6.246], [4.445, 9.47, 9.982], [3.874, 4.645, 20.696], [2.166, 6.188, 12.657], [10.271, 7.116, 8.461], [10.006, 3.238, 6.93], [5.274, 10.447, 15.287], [6.044, 0.995, 12.18], [5.298, 10.439, 6.248], [7.128, 4.346, 10.452], [6.933, 0.359, 10.995], [10.113, 4.796, 7.376], [2.876, 5.554, 7.082], [8.895, 7.682, 9.119], [7.136, 1.728, 10.088], [5.299, 5.233, 15.116], [6.097, 9.649, 10.286], [0.721, 8.885, 13.321], [5.453, 7.772, 14.714], [8.03, 8.326, 7.914], [2.578, 5.858, 11.147], [1.516, 6.285, 6.497], [7.483, 2.931, 13.905], [9.906, 10.094, 10.86], [4.183, 9.732, 8.413], [8.485, 0.204, 11.446], [0.881, 2.665, 6.281], [4.234, 6.1, 6.358], [9.44, 8.698, 10.24], [7.313, 9.417, 13.825], [3.792, 0.135, 10.926], [3.577, 6.409, 10.013], [3.01, 3.944, 6.888], [10.464, 6.344, 7.037], [6.355, 4.455, 5.674], [4.367, 0.51, 7.451], [3.289, 7.105, 15.946], [0.234, 0.495, 9.814], [6.568, 5.632, 9.646], [2.219, 2.569, 7.2], [7.271, 3.165, 6.088], [0.344, 2.099, 9.482], [5.101, 5.923, 10.311], [9.401, 7.14, 6.031], [5.075, 1.674, 8.354], [7.41, 7.089, 20.856], [9.116, 10.047, 24.128], [7.354, 4.621, 20.443], [5.52, 4.315, 18.789], [5.616, 8.584, 22.735], [9.064, 0.455, 20.394], [2.116, 0.806, 22.548], [2.117, 3.332, 22.736], [7.367, 0.841, 24.504], [9.06, 5.816, 20.358], [9.53, 9.763, 18.606], [1.917, 1.798, 18.864], [7.365, 7.465, 23.024], [3.864, 6.091, 24.496], [2.198, 0.8, 16.172], [2.093, 0.523, 20.438], [2.117, 10.049, 24.129], [3.867, 8.899, 24.556], [9.114, 0.801, 22.545], [5.681, 0.649, 20.449], [4.551, 9.258, 17.655], [0.324, 4.656, 20.701], [0.951, 8.463, 16.924], [2.082, 4.323, 18.878], [7.336, 3.177, 18.949], [3.866, 0.841, 24.5], [2.116, 8.582, 22.737], [0.35, 9.891, 20.72], [5.617, 6.058, 22.543], [3.852, 3.235, 19.282], [3.866, 2.216, 23.029], [9.116, 3.327, 22.74], [5.616, 4.8, 24.125], [7.363, 3.651, 24.555], [3.865, 7.467, 23.026], [8.741, 2.399, 15.477], [7.365, 8.899, 24.551], [3.786, 8.324, 19.257], [3.783, 7.158, 20.96], [0.368, 3.648, 24.555], [9.141, 4.316, 18.784], [5.617, 10.05, 24.128], [9.118, 8.578, 22.737], [0.364, 6.089, 24.505], [0.418, 8.364, 19.221], [7.264, 9.998, 20.136], [9.12, 6.051, 22.544], [2.1, 5.727, 20.492], [2.11, 6.055, 22.546], [3.867, 3.65, 24.554], [9.475, 6.994, 18.758], [0.298, 3.21, 19.28], [0.366, 7.462, 23.03], [2.066, 9.661, 18.86], [5.678, 5.818, 20.394], [4.714, 9.498, 12.98], [0.367, 8.898, 24.556], [7.366, 6.092, 24.496], [4.017, 9.933, 20.478], [2.116, 4.799, 24.128], [7.365, 2.214, 23.03], [0.377, 1.955, 20.91], [7.365, 1.978, 20.819], [0.367, 2.213, 23.029], [5.616, 3.333, 22.734], [3.784, 1.969, 20.873], [0.428, 7.181, 20.912], [2.139, 7.036, 18.905], [5.619, 0.807, 22.547], [9.116, 4.798, 24.128], [0.364, 0.839, 24.5], [7.406, 2.929, 16.807], [2.074, 4.669, 16.066], [9.197, 1.792, 18.92], [7.597, 6.247, 14.75], [10.087, 3.114, 13.937], [5.498, 1.826, 18.858], [3.227, 9.441, 16.098], [9.028, 0.359, 15.388], [5.394, 7.129, 18.941], [10.396, 2.414, 16.631], [5.309, 2.713, 15.078], [3.766, 1.629, 13.242], [8.367, 3.321, 11.88], [3.531, 6.365, 13.479], [1.271, 4.972, 13.25], [1.231, 6.176, 16.699], [1.519, 1.607, 13.885], [0.39, 0.464, 17.271], [8.1, 8.325, 16.022], [1.839, 9.595, 14.194], [7.401, 8.362, 18.326]]}, "structure_after_r2SCAN": {"cell_angstrom": [10.5, 10.5, 30.0], "elements": "O Si O O O O O O O O O O O Si Si Si O O Si Si O O O O Si Si O Si Si O Si O Si O O O O Si O Si Si O O O Si O O O O O Si O O O O O O O Si O Si O Si O O Si Si Si Si O O O O Hf O O O Hf O O O Hf O O Hf O O Hf Hf O O Hf O O O O Hf O O O O Hf Hf O Hf O Hf Hf O Hf O O O Hf O O Hf O O Hf O O O Hf Hf O Hf O O O O Hf Hf O O Hf O O O O O Hf O O O O Sr O O Ce O O O Sr O Ce O O Ce Sr Ce O O Sr", "tags": "10011000111011110011001000001110011011000111110101101001111000011100110012112122211122112221111112212122222121121222112122112111221221122111222111111111111111111111", "positions_angstrom": [[9.648, 8.213, 13.899], [8.002, 7.991, 6.33], [7.133, 3.147, 7.701], [7.823, 6.665, 9.817], [10.116, 4.858, 15.347], [8.863, 3.274, 5.793], [6.727, 7.056, 5.943], [1.797, 2.548, 8.78], [1.549, 7.474, 13.098], [9.143, 4.955, 12.891], [3.749, 8.037, 10.176], [3.029, 1.208, 6.866], [0.409, 9.719, 12.176], [8.423, 8.96, 14.684], [4.48, 6.163, 14.866], [10.365, 4.386, 13.821], [7.755, 9.486, 5.668], [6.931, 1.698, 5.444], [5.691, 9.063, 14.124], [4.462, 0.432, 12.41], [6.109, 5.636, 8.076], [7.339, 0.576, 7.804], [10.254, 2.954, 10.743], [2.779, 5.827, 8.682], [5.842, 5.8, 6.489], [6.678, 1.872, 8.571], [9.803, 2.257, 8.249], [6.895, 0.259, 6.246], [4.458, 9.465, 9.978], [3.673, 3.74, 20.487], [2.259, 6.058, 12.736], [10.271, 7.116, 8.461], [10.006, 3.238, 6.93], [5.393, 10.113, 15.305], [6.062, 0.855, 12.222], [5.298, 10.439, 6.248], [7.099, 4.308, 10.432], [6.953, 0.292, 11.006], [10.113, 4.796, 7.376], [2.876, 5.554, 7.082], [8.895, 7.682, 9.119], [7.107, 1.679, 10.101], [5.546, 5.022, 15.154], [6.119, 9.6, 10.27], [0.642, 8.752, 13.48], [5.345, 7.559, 14.644], [8.03, 8.326, 7.914], [2.53, 5.936, 11.159], [1.516, 6.285, 6.497], [7.597, 2.745, 13.858], [9.948, 10.054, 10.931], [4.183, 9.732, 8.413], [8.522, 0.221, 11.475], [0.881, 2.665, 6.281], [4.234, 6.1, 6.358], [9.409, 8.735, 10.202], [7.216, 9.079, 13.571], [3.831, 0.144, 10.918], [3.564, 6.421, 10.019], [3.01, 3.944, 6.888], [10.464, 6.344, 7.037], [6.355, 4.455, 5.674], [4.367, 0.51, 7.451], [3.395, 6.652, 15.976], [0.271, 0.542, 9.95], [6.56, 5.616, 9.651], [2.219, 2.569, 7.2], [7.271, 3.165, 6.088], [0.346, 2.119, 9.491], [5.086, 5.918, 10.307], [9.401, 7.14, 6.031], [5.075, 1.674, 8.354], [7.215, 6.192, 20.682], [8.952, 9.121, 23.948], [7.18, 3.734, 20.295], [5.341, 3.466, 18.566], [5.452, 7.657, 22.555], [8.954, -0.364, 20.212], [1.952, -0.12, 22.368], [1.952, 2.406, 22.556], [7.202, -0.086, 24.324], [8.891, 4.973, 20.188], [9.52, 9.048, 18.304], [1.779, 1.001, 18.796], [7.201, 6.539, 22.844], [3.7, 5.165, 24.316], [2.522, 0.318, 16.456], [1.954, -0.362, 20.263], [1.952, 9.122, 23.949], [3.703, 7.973, 24.376], [8.95, -0.125, 22.365], [5.533, -0.25, 20.251], [4.765, 8.63, 17.829], [0.181, 3.745, 20.515], [0.744, 7.471, 16.82], [1.881, 3.547, 18.569], [7.195, 2.336, 18.827], [3.702, -0.085, 24.32], [1.952, 7.656, 22.557], [0.223, 8.986, 20.466], [5.452, 5.132, 22.363], [3.687, 2.347, 19.084], [3.702, 1.29, 22.849], [8.952, 2.4, 22.56], [5.452, 3.874, 23.945], [7.199, 2.725, 24.375], [3.7, 6.541, 22.846], [8.831, 1.96, 15.393], [7.201, 7.973, 24.371], [3.678, 7.457, 19.138], [3.642, 6.255, 20.773], [0.203, 2.722, 24.375], [8.983, 3.533, 18.626], [5.453, 9.124, 23.948], [8.953, 7.652, 22.557], [0.199, 5.163, 24.325], [0.262, 7.48, 18.975], [7.172, 9.147, 19.963], [8.955, 5.124, 22.364], [1.911, 4.837, 20.314], [1.946, 5.129, 22.366], [3.702, 2.724, 24.374], [9.207, 6.253, 18.646], [0.113, 2.344, 19.062], [0.201, 6.535, 22.85], [2.016, 8.827, 18.584], [5.503, 4.923, 20.206], [4.586, 9.382, 12.969], [0.202, 7.972, 24.376], [7.201, 5.166, 24.316], [3.839, 9.028, 20.404], [1.951, 3.873, 23.948], [7.201, 1.288, 22.85], [0.161, 1.04, 20.707], [7.179, 1.09, 20.661], [0.202, 1.287, 22.849], [5.452, 2.407, 22.554], [3.661, 1.065, 20.682], [0.282, 6.273, 20.7], [2.024, 6.2, 18.752], [5.454, -0.119, 22.367], [8.952, 3.872, 23.948], [0.2, -0.088, 24.32], [7.398, 2.323, 16.653], [2.658, 3.833, 15.727], [8.956, 1.012, 18.753], [7.837, 5.801, 14.906], [10.212, 2.752, 13.826], [5.36, 0.983, 18.683], [3.576, 9.11, 16.23], [8.915, -0.055, 15.172], [5.233, 6.247, 18.75], [10.456, 1.689, 16.574], [5.377, 2.589, 15.235], [3.828, 1.5, 13.374], [8.358, 3.196, 11.846], [3.684, 5.891, 13.477], [1.304, 4.844, 13.238], [1.614, 5.3, 16.586], [1.856, 1.842, 14.593], [0.346, -0.525, 16.91], [7.929, 8.021, 15.858], [1.317, 9.636, 14.627], [7.206, 7.594, 18.18]]}, "run_times": ["melt and quench of 2 cells with the learned potential PET-MAD, 64 runs (164 atoms): 2,319 to 6,924 s each on 4 vCPUs (AMD EPYC, Intel Xeon).", "r²SCAN relaxation, 128 runs (164 atoms): 512 to 8,379 s each on 16 vCPUs (AMD EPYC, Intel Xeon).", "HSE06 single point, 4 runs (164 atoms): 915 to 1,430 s each on 16 vCPUs (Intel Xeon)."]}